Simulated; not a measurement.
{"material": "amorphous Si₉₅H₅ at 2.404 g/cm³", "nominal_atomic_percent": {"H": 5.0, "Si": 95.0}, "how_its_cells_were_made": "Learned potentials (NEPs) cooled 6 melts of about 104 atoms (starting temperature 1900 to 2200 K) at 4.3 to 18 K/ps, at the stated density. Of several coolings of each, the amorphous one of lowest energy was annealed by the learned potential PET-MAD. The amorphous ones were 5 from NEP89 and 1 from the NEP fitted to PBEsol. VASP, in r²SCAN+rVV10 without spin, then relaxed each glass's atoms at 0 K. Springs hindered gas molecules from forming while it was hot. The density is an input. So fast a quench leaves far more dangling bonds than a real film has, and the composition may really crystallise or unmix.", "cell": "Number 1 of 6. One cell's values scatter about the glass's.", "atoms_in_the_cell": {"H": 6, "Si": 100}, "structure": {"method": "A learned potential's quench, last relaxed in r²SCAN+rVV10 by our DFT code.", "cubic_cell_side_angstrom": 12.481, "positions_angstrom": {"H": [[11.54, 6.49, 11.4], [11.02, 5.13, 0.37], [9.21, 9.14, 1.57], [10.51, 7.13, 0.87], [10.19, 5.19, 2.18], [7.97, 5.51, 1.09]], "Si": [[6.83, 4.63, 1.5], [4.14, 2.91, 10.61], [8.63, 9.77, 11.02], [0.55, 2.42, 8.98], [3.34, 0.77, 10.46], [7.48, 7.99, 12.0], [9.06, 1.18, 8.53], [1.82, 9.5, 11.88], [2.81, 9.69, 6.52], [9.95, 5.38, 3.64], [9.54, 2.74, 11.95], [8.36, 11.18, 5.45], [12.3, 0.53, 10.15], [0.88, 4.67, 6.23], [2.73, 6.16, 3.44], [11.76, 5.75, 4.99], [1.43, 5.25, 11.88], [4.78, 12.02, 11.79], [7.4, 4.05, 5.73], [3.27, 3.79, 0.09], [9.71, 9.41, 4.37], [2.56, 5.76, 9.9], [9.27, 3.31, 4.58], [0.97, 7.23, 4.52], [11.93, 6.16, 8.57], [4.37, 10.51, 5.08], [4.78, 6.55, 4.4], [12.12, 10.76, 9.48], [3.41, 0.23, 8.14], [4.86, 5.4, 0.39], [3.97, 0.16, 1.41], [4.16, 6.23, 6.6], [2.61, 3.62, 9.01], [3.96, 4.01, 7.14], [10.85, 1.07, 2.01], [10.44, 8.94, 6.57], [9.43, 3.53, 8.58], [1.31, 0.81, 11.85], [11.5, 10.87, 7.23], [12.46, 2.37, 0.69], [5.39, 8.23, 10.94], [7.09, 0.32, 9.4], [10.91, 1.99, 5.62], [0.78, 11.35, 0.51], [11.27, 9.7, 2.61], [6.69, 0.99, 3.79], [6.05, 3.06, 7.47], [3.44, 10.42, 8.56], [5.65, 0.73, 7.62], [10.77, 7.13, 10.29], [7.33, 7.96, 5.89], [0.72, 9.38, 3.9], [7.71, 2.46, 0.92], [0.83, 10.64, 5.81], [10.61, 6.64, 6.78], [8.59, 7.34, 3.93], [3.35, 6.91, 1.39], [8.74, 1.78, 2.9], [11.52, 4.07, 9.52], [7.22, 6.15, 8.84], [11.67, 4.18, 11.9], [1.42, 7.38, 8.69], [10.91, 9.31, 11.02], [6.21, 4.8, 3.79], [2.11, 11.75, 2.38], [7.99, 8.3, 1.79], [6.34, 9.67, 2.55], [4.33, 8.96, 1.72], [12.2, 1.35, 3.83], [5.1, 2.74, 3.56], [2.29, 1.15, 6.21], [4.11, 9.8, 12.11], [8.35, 9.63, 7.13], [6.08, 11.97, 2.18], [2.96, 9.89, 3.29], [9.93, 0.08, 6.59], [0.39, 2.47, 6.73], [8.68, 5.32, 7.21], [2.19, 7.41, 6.51], [7.52, 10.5, 9.1], [4.82, 6.0, 10.6], [6.96, 0.29, 0.09], [1.21, 2.75, 2.65], [10.95, 11.46, 1.11], [3.44, 2.36, 1.91], [1.27, 7.42, 0.33], [6.14, 3.94, 9.71], [5.82, 7.46, 7.6], [1.58, 9.53, 9.61], [5.48, 9.35, 8.91], [3.58, 2.79, 5.26], [5.68, 8.73, 4.55], [11.52, 8.24, 0.76], [6.15, 12.11, 5.56], [1.37, 12.43, 4.48], [8.32, 4.11, 10.55], [8.58, 6.43, 10.69], [10.05, 0.84, 10.65], [9.06, 11.74, 12.11], [2.02, 4.16, 4.27]]}}, "density": {"method": "It's an input.", "g_per_cm3": 2.4}, "pressure": {"method": "The static pressure at that density, in r²SCAN+rVV10 by our DFT code.", "known_error": "It was within 1.5 GPa of VASP's in 19 films. It depends on the quench, and isn't a prediction of a deposited film's stress.", "gpa": 3.7}, "thermal_conductivity": {"method": "Calculated by the harmonic theory of Allen and Feldman, in r²SCAN+rVV10 without spin, by our plane-wave PAW DFT code. That relaxed the cell's atoms again at its volume, to 0.003 eV/Å, and found its force constants by perturbation theory, at 500 eV and the k-point (¼, ¼, ¼). They were interpolated to 4×4×4 wavevectors. The long-ranged forces of the Born charges are left out in this cell, where the filled and empty levels at that k-point, which may be a defect's, lie within 0.5 eV, and the levels there are smeared by 0.05 eV. A mode's diffusivity sums its couplings to the others by the heat flux, and we gave that sum's delta function a Gaussian's standard deviation of 1.1 meV, which is four spacings of the lower half of the modes. The modes have Bose–Einstein statistics, and the structure is frozen at every temperature. Anharmonicity, the long free paths of sound waves, any electrons' heat and a film's interfaces are left out.", "known_error": "It failed its check, and can read far too low. For 17 films of silicon nitride, silicon and carbon at room temperature, it gave a median 0.7 of the measured value, and 0.4 to 1.0 for eight in ten. It told them apart no better than one constant does. Hydrogenated silicon came out at a third of the measured value, and a bulk diamond-like carbon at under a tenth. Three carbon films read 0.8 to 1.5 at room temperature, and 0.4 to 0.9 at 100 K.", "cautions": ["Some of these results are doubtful; see the notes after them."], "at_300_k_w_per_m_k": 0.725, "along_x_y_and_z_at_300_k_w_per_m_k": [0.739, 0.756, 0.681], "by_temperature_w_per_m_k": {"100 K": 0.44, "150 K": 0.573, "200 K": 0.65, "250 K": 0.696, "300 K": 0.725, "400 K": 0.758, "500 K": 0.774, "600 K": 0.783}, "notes_on_the_results": {"cautions": ["In this cell, halving or doubling the Gaussian changes the value at 100 K by 12%."]}}, "run_times": ["r²SCAN+rVV10 relaxation, perturbation theory and Allen–Feldman sums in our DFT code (106 atoms): 1,479 s on 16 vCPUs (AMD EPYC)."]}